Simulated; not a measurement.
{"formula": "ZrMo", "space_group": "P4/nmm", "property": "plasma frequency and Fermi velocity", "method": {"name": "r²SCAN", "program": "The DFT code and BoltzTraP2 26.3.1", "known_error": "In our tests on 28 metals, its plasma frequencies missed the measured ones by 13% in the median and were mostly too high, most of all in the magnets Fe and FeSn, at 1.7 and 2.6 times the measured."}, "notes": ["BoltzTraP2 interpolated the bands from 600 irreducible k-points. The sums over the Fermi surface are at 300 K, without spin–orbit coupling. The plasma frequency is Drude's, unscreened. All electrons are taken to have one mean free path λ, which isn't calculated. Correlations that make electrons heavier are left out."], "structure": {"origin_choice": 2, "cell": {"a": 3.218, "c": 7.329}, "sites": [["Zr", "2c", 0.25, 0.25, 0.1501], ["Mo", "2c", 0.25, 0.25, 0.5959]], "relaxed_in": "r²SCAN", "starting_structure": "a calculated one from the Alexandria database"}, "values": {"plasma_frequency_eV": 5.23, "rms_fermi_velocity_1e5_m_per_s": 4.76, "resistivity_times_mean_free_path_1e-16_ohm_m2": 9.09, "lowest_plasma_frequency_eV": 4.36, "highest_plasma_frequency_eV": 5.62, "resistivity_times_mean_free_path_along_best_axis_1e-16_ohm_m2": 7.77, "resistivity_times_mean_free_path_along_worst_axis_1e-16_ohm_m2": 13.8}, "ground_state": {"method": "r²SCAN", "program": "dft", "energy_above_hull_meV_per_atom": 111, "magnetic_order": "none"}, "notes_on_the_results": {"notes": ["The plasma frequency is 5.62 eV in the ab plane and 4.36 along c, with a root mean square of 5.23. On their own k-mesh, these sums have 0.88 states per eV and atom at the Fermi level.", "The resistivity times λ is 7.77 × 10⁻¹⁶ Ω m² in the ab plane and 13.8 along c, with a harmonic mean of 9.09."]}, "run_times": {"this_property": ["r²SCAN single point with band energies, 5 runs (4 atoms, 576 k-points): from 8 s (bands at 105 k-points) to 34 s (bands at 320 k-points) on 4 vCPUs (Intel Xeon), summing to 90 s.", "BoltzTraP2, band interpolation and Boltzmann transport, 3 runs (4 atoms, 5 bands): from 5 s (105 irreducible k-points) to 6 s (600 irreducible k-points) on 4 vCPUs (AMD EPYC), summing to 16 s.", "Together these used 7.1 vCPU-minutes."]}}